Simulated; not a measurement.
{"formula": "BaGaSnH", "space_group": "P3m1", "property": "point defect", "of": {"defect": "Ga vacancy"}, "method": {"name": "HSE06 supercell at one k-point, with the atoms held where r²SCAN left them after a search in PBEsol, and corrected for its size", "program": "VASP 6.6.1, with our DFT code for the band gap and the permittivities, our DFT code for the step to the valence-band top, and pydefect 0.10.1 for the correction", "known_error": "This sort of defect wasn't checked systematically, but donors' levels deeper than 0.1 eV were 0.3 eV from measured ones on average, and anion vacancies' 0.5 eV. Any check of this hybrid's levels against measurement, here or in the notes, used r²SCAN's step from the supercell's highest filled level to the valence-band top. None was repeated with the hybrid's own step, which is used here. That step is calculated in our DFT code, and is taken to be the same in VASP."}, "notes": ["Each charge's spin was chosen at a k-point that splits degenerate levels, and in PBEsol unless another came close there, so a higher one may be the true one.", "The remaining notes are on the crystal's structure and ground state.", "With spin–orbit coupling a gap in r²SCAN is usually too narrow, so it needn't be nearer the real one than the gap without."], "caution": "Some of these results are doubtful; see the notes after them.", "values": {"host_band_gap_eV": 0.82, "stable_charges": [0, -1, -2, -3], "transition_levels": [{"charges": "0/-1", "above_valence_band_eV": null, "below_conduction_band_eV": null}, {"charges": "-1/-2", "above_valence_band_eV": null, "below_conduction_band_eV": null}, {"charges": "-2/-3", "above_valence_band_eV": 0.6, "below_conduction_band_eV": 0.22}]}, "structure": {"cell": {"a": 4.561, "c": 5.387}, "sites": [["Ba", "1a", 0, 0, 0], ["Ga", "1b", "1/3", "2/3", 0.4172], ["Sn", "1c", "2/3", "1/3", 0.5419], ["H", "1b", "1/3", "2/3", 0.0985]], "relaxed_in": "r²SCAN", "starting_structure": "a calculated one from the Materials Project"}, "ground_state": {"method": "r²SCAN", "program": "our DFT code", "energy_above_hull_meV_per_atom": 0, "magnetic_order": "none"}, "notes_on_the_results": {"notes": ["Charges from +1 to −3 were calculated, in a supercell of 48 atoms whose images lie 10.6 Å apart. There, at one mean-value k-point, away from Γ, VASP relaxed nine defect structures with PBEsol, and then, with r²SCAN, the best at each charge that the defect held. A relaxation stops, often at its first step in the second functional, once it is predicted to gain under 4 meV more in the first or 8 meV in the second, and that gain is counted. One that runs out of steps may have up to 50 meV left. The size correction (after Kumagai and Oba) uses a static permittivity of 16 to 22 by axis. Across a direct gap of only 0.55 eV that permittivity may be too large, and so the correction too small.", "VASP then ran HSE06 on four of the defect's structures and on the perfect cell, with the atoms held. Those are the states that were stable in r²SCAN or might become so, and the hybrid hasn't tested any other charge. The valence-band top is the perfect cell's highest level, moved by HSE06's own step from its k-point to the true top, and the gap of 0.8 eV is HSE06's by our DFT code. These values leave out spin–orbit coupling, which narrows the ground state's gap by 0.13 eV. The step from the perfect cell's highest filled level to the valence-band top is 0.60 eV, by two HSE06 runs in our DFT code on r²SCAN's structures: the perfect supercell at its one k-point, and the crystal's own cell on a k-mesh. Having only one k-point shifts that level, usually downwards through the exact exchange, and counting the step from it cancels that error.", "A carrier that is widely spread in r²SCAN isn't shown to be localised in the hybrid. In so small a cell its exchange with itself and the size correction then make its level too deep, so that isn't settled. In our tests such acceptors came out 0.15 to 0.35 eV deeper than measured.", "As the Fermi level rises through the gap, the defect's charge goes from 0 to −1, then −2, then −3. (0/−1) isn't settled, and came out 0.08 eV above the valence-band top and 0.74 eV below the conduction-band bottom. (−1/−2) isn't settled, and came out 0.31 eV above the valence-band top and 0.51 eV below the conduction-band bottom. (−2/−3) lies 0.60 eV above the valence-band top and 0.22 eV below the conduction-band bottom. No positive state was found to be stable in the gap.", "Counting from the valence-band top, the study from r²SCAN's energies, in the same gap, has (0/−1) at 0.11 eV; (−1/−2) at 0.23 eV; (−2/−3) at 0.63 eV. Not all of that study's levels are settled.", "At a charge of −3, its nearest H (at first 1.72 Å away) moves about 0.65 Å outwards. At a charge of −2, with one unpaired electron and 45% of the atoms' spin on one Sn, its nearest H (at first 1.72 Å away) moves about 0.7 Å outwards. At a charge of −1, with two unpaired electrons and 58% of the atoms' spin on three Sn, its nearest H (at first 1.72 Å away) moves about 0.6 Å outwards. At a charge of 0, with one unpaired electron and 72% of the atoms' spin on three Sn, its nearest H (at first 1.72 Å away) moves about 0.55 Å outwards.", "That near the conduction-band bottom, and at so high a charge, (−2/−3) may not lie in the gap at all, given the error of the correction for the cell's size.", "The remaining notes are on the crystal's structure and ground state.", "At its size, the gap in r²SCAN is typically 20 to 40% too narrow, by our tests, and can be under half the real one."]}, "run_times": {"this_property": ["Our DFT code, r²SCAN single point (4 atoms, 5×5×5 k-mesh): 6 s on 4 vCPUs (Intel Xeon).", "Our DFT code, HSE06 single point (4 atoms, 144 k-points): 18 s on 16 vCPUs (Intel Xeon).", "Our DFT code, r²SCAN single point with band energies (4 atoms, 243 k-points, bands at 4 k-points): 8 s on 4 vCPUs (Intel Xeon).", "Our DFT code, r²SCAN DFPT Γ-point phonons, permittivity and Born charges with their ground state (4 atoms, 448 k-points, 1,183-point k-mesh for the density and further k-points of its own for the field's response): 34 s on 16 vCPUs (AMD EPYC).", "pydefect, finite-size charge corrections, 14 runs: 2 to 3 s each on 4 vCPUs, summing to 32 s.", "Our DFT code, HSE06 single point of the perfect supercell for the step to the valence-band top (48 atoms, 1 k-point): 30 s on 16 vCPUs (Intel Xeon).", "Our DFT code, HSE06 single point with band edges for the step to the valence-band top (4 atoms, 245 k-points): 20 s on 16 vCPUs (Intel Xeon).", "Its runs, timed or not, include those on the perfect crystal, and the semilocal search for the defect's structures."]}}